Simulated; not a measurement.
{"formula": "Cr2As", "space_group": "P-62m", "property": "plasma frequency and Fermi velocity", "method": {"name": "r²SCAN", "program": "The DFT code and BoltzTraP2 26.3.1", "known_error": "In our tests on 28 metals, its plasma frequencies missed the measured ones by 13% in the median and were mostly too high, most of all in the magnets Fe and FeSn, at 1.7 and 2.6 times the measured."}, "notes": ["BoltzTraP2 interpolated the bands from 140 irreducible k-points. The sums over the Fermi surface are at 300 K, without spin–orbit coupling. The plasma frequency is Drude's, unscreened. All electrons are taken to have one mean free path λ, which isn't calculated. Correlations that make electrons heavier are left out.", "These are the figures of the magnetic order that is given, and can change much with that order.", "The remaining notes are on the crystal's structure and ground state.", "A real form can lie above another if it is made at high pressure or temperature. DFT can also misrank two forms, as r²SCAN puts rutile above anatase, and hcp Co above bcc.", "r²SCAN puts the magnetic metals Cr, Fe and Co too low in energy beside many of their compounds, so one that has been made can seem unstable, most of all where that element is among its competing phases.", "r²SCAN can give a metal moments that are too large, or that the real one lacks, and can choose the wrong order.", "r²SCAN's large moments on Cr made several metals' volumes over 5% too large in our tests."], "caution": "The crystal's structure or ground state is in some doubt; see the notes after the results.", "structure": {"cell": {"a": 6.504, "c": 3.744}, "sites": [["Cr", "3f", 0.4007, 0, 0], ["Cr", "3g", 0.7495, 0, 0.5], ["As", "1a", 0, 0, 0], ["As", "2d", "1/3", "2/3", 0.5]], "relaxed_in": "r²SCAN", "starting_structure": "a calculated one from the Materials Project"}, "values": {"plasma_frequency_eV": 2.95, "rms_fermi_velocity_1e5_m_per_s": 3.66, "resistivity_times_mean_free_path_1e-16_ohm_m2": 23.1, "lowest_plasma_frequency_eV": 1.58, "highest_plasma_frequency_eV": 4.61, "resistivity_times_mean_free_path_along_best_axis_1e-16_ohm_m2": 10.7, "resistivity_times_mean_free_path_along_worst_axis_1e-16_ohm_m2": 55.3, "spin_polarisation_of_current_percent": -41}, "ground_state": {"method": "r²SCAN", "program": "dft", "energy_above_hull_meV_per_atom": 89, "magnetic_order": "ferrimagnetic"}, "notes_on_the_results": {"notes": ["The plasma frequency is 1.58 eV in the ab plane and 4.61 along c, with a root mean square of 2.95.", "The resistivity times λ is 55.3 × 10⁻¹⁶ Ω m² in the ab plane and 10.7 along c, with a harmonic mean of 23.1.", "The mean plasma frequency is 1.61 eV for the majority spin and 2.48 eV for the minority spin, which add in squares. In these sums the two spins have 0.27 and 0.11 states per eV and atom, with root-mean-square velocities of 2.37 and 5.67 × 10⁵ m/s. With one relaxation time, the current's spin polarisation is 41%, in favour of the minority spin.", "The remaining notes are on the crystal's structure and ground state.", "Another structure of this formula, a measured one (COD 9008330) in space group P4/nmm, lies 16 meV per atom below the crystal."]}, "run_times": {"this_property": ["r²SCAN single point with band energies, 3 runs (9 atoms, 832 k-points, spin-polarised): from 17 s (bands at 56 k-points) to 33 s (bands at 320 k-points) on 16 vCPUs (AMD EPYC), summing to 74 s.", "BoltzTraP2, band interpolation and Boltzmann transport, 2 runs (9 atoms, 10 bands): 4 s (56 irreducible k-points) and 4 s (140 irreducible k-points) on 4 vCPUs (AMD EPYC).", "Together these used 20 vCPU-minutes."]}}